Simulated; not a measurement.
{"formula": "TaRhPdPt", "space_group": "I-4m2", "property": "optical response and colour of a metal", "method": {"name": "r²SCAN", "program": "dft", "known_error": "In our tests on 21 metals, its reflectance near 633 nm missed the measured one by 4 percentage points in the median, but by 19 to 28 in copper, TiN and AuAl₂, and in an earlier test by 38 in VN."}, "notes": ["The spectrum is that of independent particles, without local fields or spin–orbit coupling. The free electrons' damping isn't calculated, but taken as 0.1 eV. The transitions between bands are smeared by 0.1 eV, and their lifetimes, which would smooth peaks and dips, are left out.", "A reflectance is a flat surface's at normal incidence, and the colour is that of its mirror reflection in daylight. They and ε are means over polarisations. The film is free-standing and has that mean ε, and the sunlight is AM1.5G. The sphere is far smaller than the wavelength, and a value for a range is a mean over photon energy. The dip is the lowest clear local minimum from 390 to 750 nm, and its place is only rough.", "The lowest plasmon is taken as the first energy at which ε₁ rises through zero with an ε₂ under 2, or under 5 if that zero is sharp."], "structure": {"cell": {"a": 3.949, "c": 7.748}, "sites": [["Ta", "2a", 0, 0, 0], ["Rh", "2c", 0, 0.5, 0.25], ["Pd", "2b", 0, 0, 0.5], ["Pt", "2d", 0, 0.5, 0.75]], "relaxed_in": "r²SCAN", "starting_structure": "a calculated one from the Alexandria database"}, "values": {"unscreened_plasma_energy_of_free_electrons_eV": 4.8, "least_unscreened_plasma_energy_over_polarisations_eV": 4.64, "polarisation_of_plasmon_and_onset": "none, as they are those of the mean ε", "lowest_plasmon_eV": null, "interband_onset_eV": null, "reflectance_percent": {"450 nm": 52, "550 nm": 52, "633 nm": 51, "650 nm": 52}, "permittivity_at_633_nm": {"ε1": 11, "ε2": 21}, "dip_in_reflectance": {"wavelength_nm": 600, "reflectance_percent": 50}, "interband_ε2": {"0.5 eV": 47, "0.75 eV": 37, "1 eV": 31, "1.25 eV": 28, "1.5 eV": 22, "2 eV": 20, "3 eV": 31, "5 eV": 9.8}, "colour_CIELAB": {"L*": 77, "a*": 0, "b*": -1, "C*": 1}, "sunlight_absorbed_by_an_opaque_piece_percent": 44, "daylight_through_a_10_nm_film_percent": 18, "width_of_hyperbolic_range_eV": 0.0, "absorption_of_a_small_sphere_in_water_um2_per_um3": {"400 to 700 nm": 7.7, "700 to 1350 nm": 4.7}, "mean_interband_ε2_from_800_to_2500_nm": 32}, "ground_state": {"method": "r²SCAN", "program": "dft", "energy_above_hull_meV_per_atom": 39, "magnetic_order": "none"}, "notes_on_the_results": {"notes": ["The free electrons' plasma energy is 4.80 eV (4.6 across c and 5.1 along c). The mean ε₁ first rises through zero at 1.10 eV, but with an ε₂ of 29 that is too damped to count as a plasmon. The mean ε has no plasmon up to 24 eV.", "Up to 8 eV, the mean ε₂ of the transitions between bands has a local peak of 35 at 3.4 eV. It is already over 1 at 0.3 eV, the lowest energy that is looked at, so no onset is given.", "At 633 nm, by axis, ε is 16 + 21i across c and −0.18 + 21i along c. Depending on the polarisation, it reflects 50% across c and 55% along c, a contrast of 5 points.", "The absorption of a small sphere of it in water has no strong, clear peak between 0.5 and 5 eV, but rises to 47 μm² per μm³ by 5 eV. The sphere's plasmon needs ε₁ near −3.5 and a small ε₂.", "From 0.77 eV to 1.43 eV, ε₁ is negative for one polarisation and positive for another, and that is the widest of several such stretches. But to count as hyperbolic it has to be larger in size than ε₂ in both, and no such range is 0.05 eV wide. Within that stretch it comes nearest at 1.16 eV, where ε is 13 + 28i across c and −17 + 28i along c."]}, "run_times": {"this_property": ["r²SCAN single point with independent-particle optics (4 atoms, 972 k-points, 486-point k-mesh for the optics, 74 bands, k·p interpolation between the k-points): 50 s on 4 vCPUs (AMD EPYC)."]}}